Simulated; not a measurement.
{"formula": "FeCo3Ga2", "space_group": "P4/mmm", "property": "surface energy and work function", "of": {"face": "(1 1 0)", "termination": "FeCo3Ga2, with FeCo3Ga2 at 2.03 Å beneath it as cut"}, "method": {"name": "r²SCAN on a slab", "program": "dft", "known_error": "In our r²SCAN tests on four faces of Fe and Ni, work functions were 0.25 to 1.0 eV too low, and Fe's mean surface energy matched measurement; other magnets' are untested."}, "notes": ["The slab was started in the crystal's magnetic order, and no other was tried at the face.", "The surface stress is rough: in our test on one face of a metal, it went from 0.8 to 1.9 N/m with the mesh and the thickness.", "The moments are sizes, for each element's outermost atoms, however deep those lie. Each is within a sphere whose radius is about 0.4 of its atom's shortest bond, so a change in that bond at the face changes the value by that alone.", "The slab is bare and stoichiometric. A learned potential (PET-OMat) chose its cut and starting positions, from which r²SCAN relaxed it. A reconstruction may have been missed, and no other thickness was tried.", "The remaining notes are on the crystal's structure and ground state.", "r²SCAN puts the magnetic metals Cr, Fe and Co too low in energy beside many of their compounds, so one that has been made can seem unstable, most of all where that element is among its competing phases.", "r²SCAN can give a metal moments that are too large, or that the real one lacks, and can choose the wrong order."], "caution": "The crystal's structure or ground state is in some doubt; see the notes after the results.", "structure": {"cell": {"a": 2.873, "c": 8.456}, "sites": [["Fe", "1a", 0, 0, 0], ["Co", "1d", 0.5, 0.5, 0.5], ["Co", "2h", 0.5, 0.5, 0.1613], ["Ga", "2g", 0, 0, 0.3319]], "relaxed_in": "r²SCAN", "starting_structure": "a calculated one from the Alexandria database", "slab": {"atoms": 36, "thickness_A": 12.2, "surface_cell": {"a": 4.06, "b": 8.46, "gamma": 90.0}}}, "values": {"surface_energy_J_per_m2": 1.87, "work_function_eV": 4.83, "tensile_surface_stress_averaged_over_directions_N_per_m": 2.9, "outer_atoms_move_out_from_slab_middle_A": {"Fe": -0.07, "Co": -0.04, "Ga": 0.16}, "moment_within_spheres_of_topmost_atoms_μB": {"Fe": 3.11, "Co": 1.61}, "their_moment_within_spheres_in_the_crystal_μB": {"Fe": 3.07, "Co": {"least": 0.65, "greatest": 1.52}}}, "ground_state": {"method": "r²SCAN", "program": "dft", "energy_above_hull_meV_per_atom": 25, "magnetic_order": "ferrimagnetic"}, "notes_on_the_results": {"notes": ["The cut breaks 23.3 Co–Ga (2.48 to 2.49 Å), 17.5 Co–Co (2.87 Å), 11.6 Fe–Co (2.45 Å), 11.6 Ga–Ga (2.87 Å) and 5.8 Fe–Fe (2.87 Å) bonds per nm², for the two new faces together.", "The remaining notes are on the crystal's structure and ground state.", "Another structure of this formula, one built by analogy with a form of TiCo₃Ga₂, in space group P-3m1, lies 18 meV per atom below the crystal."]}, "run_times": {"this_property": ["The learned potential PET-OMat, first guess at the structure, which DFT may not use (6 atoms): 6 s on 4 vCPUs (AMD EPYC).", "The learned potential PET-OMat, screening and relaxations of candidate slabs, 3 runs (at most 96 atoms): from 22 s (1 face) to 2.0 min (14 faces) on 16 vCPUs, summing to 3.3 min.", "r²SCAN relaxation in a fixed cell, 6 runs (spin-polarised, cell with vacuum): from 13 s (12 atoms, 169 k-points, 5 steps) to 11 min (48 atoms, 49 k-points, 7 steps) on 16 vCPUs, summing to 14 min.", "r²SCAN single point, 12 runs (spin-polarised): from 17 s (6 atoms, 2,888 k-points) to 6.2 min (48 atoms, 100 k-points, cell with vacuum) on 16 vCPUs (Intel Xeon), summing to 21 min.", "Together these used 10 vCPU-hours.", "These runs were for 6 cuts of its faces together."]}}